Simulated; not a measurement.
{"formula": "Na8Ga2O7", "space_group": "P2_1/c", "property": "point defect", "of": {"defect": "Na on Ga's site", "site": ["Ga", "4e", 0.1927, 0.7158, 0.154]}, "method": {"name": "DD-RSH-CAM supercell at one k-point, with the atoms held where r²SCAN left them after a search in PBEsol, and corrected for its size", "program": "VASP 6.6.1, with our DFT code for the band gap and the permittivities, and pydefect 0.10.1 for the correction"}, "notes": ["Each charge's spin was chosen at a k-point that splits degenerate levels, and in PBEsol unless another came close there, so a higher one may be the true one. This Na has no valence electron left to give once the defect's charge is −2, so at 0 the further holes are on the host's atoms. Only the nearest neighbours are listed, so longer bonds may be left out.", "In our tests on nine oxides of Zn, Cd or main-group metals, DD-RSH-CAM's gap was always wider than the measured one, by 0.7 eV on average. So this gap may be too wide, and levels may lie nearer one edge or both than is given.", "The remaining notes are on the crystal's structure and ground state.", "The gap in r²SCAN is typically 20 to 30% too narrow, by our tests."], "caution": "Some of these results are doubtful; see the notes after them.", "values": {"host_band_gap_eV": 6.31, "stable_charges": null, "transition_levels": [{"charges": "+2/+1", "above_valence_band_eV": null, "below_conduction_band_eV": null}, {"charges": "+1/0", "above_valence_band_eV": null, "below_conduction_band_eV": null}, {"charges": "0/-1", "above_valence_band_eV": 3.51, "below_conduction_band_eV": 2.8}, {"charges": "-1/-2", "above_valence_band_eV": 4.08, "below_conduction_band_eV": 2.23}]}, "structure": {"cell": {"a": 8.611, "b": 10.914, "c": 9.969, "beta": 107.69}, "sites": [["Na", "4e", -0.0002, 0.2321, 0.1277], ["Na", "4e", 0.0687, 0.0281, 0.6434], ["Na", "4e", 0.1596, 0.5039, 0.4828], ["Na", "4e", 0.2132, 0.2502, 0.9294], ["Na", "4e", 0.2435, 0.5539, 0.7904], ["Na", "4e", 0.3824, 0.026, 0.5781], ["Na", "4e", 0.3946, 0.7402, 0.4679], ["Na", "4e", 0.4139, 0.0381, 0.8566], ["Ga", "4e", 0.1927, 0.7158, 0.154], ["Ga", "4e", 0.4068, 0.2026, 0.226], ["O", "4e", 0.0446, 0.6526, 0.6073], ["O", "4e", 0.1729, 0.616, 0.9976], ["O", "4e", 0.1784, 0.6184, 0.3013], ["O", "4e", 0.2503, 0.1757, 0.6834], ["O", "4e", 0.3979, 0.1115, 0.379], ["O", "4e", 0.394, 0.1106, 0.0675], ["O", "4e", 0.3971, 0.7021, 0.7175]], "relaxed_in": "r²SCAN", "starting_structure": "a measured one from the Crystallography Open Database"}, "ground_state": {"method": "r²SCAN", "program": "our DFT code", "energy_above_hull_meV_per_atom": 0, "magnetic_order": "none"}, "notes_on_the_results": {"notes": ["Charges from +2 to −2 were calculated, in a supercell of 68 atoms whose images lie 8.6 Å apart. There, at one mean-value k-point, away from Γ, VASP relaxed 20 defect structures with PBEsol, and then, with r²SCAN, the best at each charge that the defect held. A relaxation stops, often at its first step in the second functional, once it is predicted to gain under 4 meV more in the first or 8 meV in the second, and that gain is counted. One that runs out of steps may have up to 50 meV left. The size correction (after Kumagai and Oba) uses a static permittivity of 7.4 to 9.9 by axis. Of two sites it is on the one that is lowest at a charge of −2, by 1.13 eV in PBEsol. Its other charges were started only there, and on another site its levels may differ.", "VASP then ran DD-RSH-CAM on five of the defect's structures and on the perfect cell, with the atoms held. Those are the states that were stable in r²SCAN or might become so, and the hybrid hasn't tested any other charge. The valence-band top is the perfect cell's highest level, moved by r²SCAN's step from its k-point to the true top, and the gap of 6.3 eV is DD-RSH-CAM's by our DFT code. DD-RSH-CAM's share of exact exchange falls from 100% at short range to 36% at long range, which is the inverse of the crystal's electronic permittivity, and is half way between at 0.4 Å.", "The study in r²SCAN has these doubts. At a charge of +1, but for the move of the valence-band top to HSE06's, holes are bound hardly more deeply than in the perfect crystal, if at all, and may lie on the host. So that charge isn't counted. Whether a charge more positive than 0 is stable isn't known, since that turns on an energy that this method can't give. The hybrid ran only on its structures, so a level beside a charge of +1 isn't settled here either.", "As the Fermi level rises through the gap, the defect's charge seems to go from +2 to +1, then 0, then −1, then −2. (+2/+1) isn't settled, and came out 2.27 eV above the valence-band top and 4.04 eV below the conduction-band bottom. (+1/0) isn't settled, and came out 2.44 eV above the valence-band top and 3.87 eV below the conduction-band bottom. (0/−1) lies 3.51 eV above the valence-band top and 2.80 eV below the conduction-band bottom. (−1/−2) lies 4.08 eV above the valence-band top and 2.23 eV below the conduction-band bottom.", "Counting from the valence-band top, the study from r²SCAN's energies, in HSE06's gap of 4.0 eV, has (+2/+1) at 0.47 eV; (+1/0) at 1.02 eV; (0/−1) at 1.40 eV; (−1/−2) at 2.35 eV. That puts (+2/+1) 3.51 eV, (+1/0) 2.96 eV, (0/−1) 2.58 eV and (−1/−2) 1.63 eV below HSE06's conduction-band bottom. Not all of that study's levels are settled.", "At a charge of −2, it has 4 O at 2.16 to 2.30 Å, where Ga had 4 O at 1.85 to 1.90 Å. At a charge of −1, with one unpaired electron and 89% of the atoms' spin on one O, it has 4 O at 2.15 to 2.24 Å, where Ga had 4 O at 1.85 to 1.90 Å. At a charge of 0, it has 4 O at 2.12 to 2.19 Å and 1 Na at 2.53 Å, where Ga had 4 O at 1.85 to 1.90 Å, and lies 0.5 Å off the site, and one O atom has moved 1.2 Å off its site, and two O have formed a bond of 1.52 Å. At a charge of +1, with one unpaired electron and 93% of the atoms' spin on one O, it has 4 O at 2.11 to 2.20 Å and 1 Na at 2.57 Å, where Ga had 4 O at 1.85 to 1.90 Å, and lies 0.5 Å off the site, and one O atom has moved 1.3 Å off its site, and two O have formed a bond of 1.43 Å. At a charge of +2, with two unpaired electrons and 96% of the atoms' spin on three O, it has 4 O at 2.13 to 2.25 Å, where Ga had 4 O at 1.85 to 1.90 Å, and lies 0.6 Å off the site, and one O atom has moved 1.3 Å off its site, and two O have formed a bond of 1.39 Å.", "At a charge of +2, DD-RSH-CAM leaves a force of 3.5 eV/Å, net of any in the perfect cell, on an atom, so that state might gain up to some tenths of an eV by relaxing."], "on_the_method": {"known_error": "This sort of defect wasn't checked systematically, but donors' levels deeper than 0.1 eV were 0.4 eV from measured ones on average, and anion vacancies' 0.2 eV."}}, "run_times": {"this_property": ["Our DFT code, r²SCAN DFPT permittivity and Born charges with their ground state (68 atoms, 12 k-points, further k-points of its own for the field's response): 2.3 min on 16 vCPUs (Intel Xeon).", "Our DFT code, RPA@r²SCAN dielectric matrix at one q-point with its ground state (68 atoms, 1 k-point, 3,723 empty bands, 100 eV screening cutoff): 5.5 min on 16 vCPUs (Intel Xeon).", "Our DFT code, DD-RSH-CAM single point (68 atoms, 12 k-points): 9.1 min on 32 vCPUs (Intel Xeon).", "Our DFT code, DD-RSH-CAM's screened stand-in single point with band energies (68 atoms, 12 k-points, bands at 1 k-point): 5.2 min on 32 vCPUs (Intel Xeon).", "Our DFT code, r²SCAN single point (68 atoms, 12 k-points): 8 s on 16 vCPUs (AMD EPYC).", "Our DFT code, HSE06 single point with band energies (68 atoms, 12 k-points, bands at 1 k-point): 4.1 min on 32 vCPUs (AMD EPYC).", "Our DFT code, r²SCAN single point with band energies (68 atoms, 24 k-points, bands at 4 k-points): 17 s on 16 vCPUs (AMD EPYC).", "Our DFT code, r²SCAN DFPT Γ-point phonons, permittivity and Born charges with their ground state (68 atoms, 12 k-points, further k-points of its own for the field's response): 6.3 min on 16 vCPUs (AMD EPYC).", "pydefect, finite-size charge corrections, 23 runs: 1 to 4 s each on 4 vCPUs (AMD EPYC), summing to 48 s.", "Its runs, timed or not, include those on the perfect crystal, and the semilocal search for the defect's structures."]}}